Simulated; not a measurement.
{"formula": "CsYCdSe3", "space_group": "Cmcm", "property": "Seebeck coefficient against doping and temperature", "of": {"carriers": "electrons"}, "method": {"name": "Boltzmann equation at a constant relaxation time, on HSE06's bands with spin–orbit coupling, as our own script fitted them to its levels and r²SCAN's", "program": "The DFT code and BoltzTraP2 26.3.1", "known_error": "In our only tests with gaps over 1 eV in r²SCAN, on three oxides and TiCoSb, whose gaps reach 2.2 eV, it fell short of all 14 measured coefficients, typically by a third. Our checks add no k-points between the lines that a note describes, so a value can occasionally be off by several times what they show, above all where many bands cross near an edge, as in a supercell."}, "notes": ["Each mass is that of one parabolic band with as many electrons and the same conductivity or Seebeck coefficient.", "The values without an axis are for grains of all orientations side by side.", "While one sign of carrier conducts, the coefficient depends on how the relaxation time changes with energy, and not on its length. The second set of values has scattering in proportion to the density of states, which in doped crystals missed measurements by more, nearly always falling short, and sometimes had the wrong sign.", "Doping only moves the Fermi level in the static crystal's bands, which is crude at 10²¹ per cm³. Phonon drag and polarons are left out, and whether the crystal can be so doped or so heated isn't calculated.", "The remaining notes are on the crystal's structure and ground state.", "The gap in r²SCAN+rVV10 is typically 20 to 30% too narrow, by our tests."], "caution": "Some of these results are doubtful; see the notes after them.", "values": {"net_doping_per_cm3": [1e+18, 1e+19, 1e+20, 1e+21], "seebeck_coefficient_microvolt_per_K": {"300 K": [-471, -278, -112, -46], "600 K": [-574, -378, -194, -82], "900 K": [-644, -446, -257, -111]}, "seebeck_coefficient_with_scattering_by_density_of_states_microvolt_per_K": {"300 K": [-388, -206, -66, 4], "600 K": [-498, -303, -125, -12], "900 K": [-559, -362, -173, -32]}, "seebeck_coefficient_by_axis_microvolt_per_K": {"a": {"300 K": [-482, -288, -122, -47], "600 K": [-590, -393, -209, -85], "900 K": [-658, -460, -270, -115]}, "b": {"300 K": [-457, -264, -88, -15], "600 K": [-534, -336, -145, -30], "900 K": [-585, -387, -195, -56]}, "c": {"300 K": [-455, -264, -100, null], "600 K": [-558, -362, -181, -85], "900 K": [-632, -435, -248, -115]}}, "conductivity_over_relaxation_time_1e18_per_ohm_m_s": {"300 K": [0.059, 0.58, 5.2, 35], "600 K": [0.05, 0.49, 4.6, 33], "900 K": [0.042, 0.42, 4.0, 30]}, "conductivity_over_relaxation_time_by_axis_1e18_per_ohm_m_s": {"a": {"300 K": [0.1, 0.99, 9.7, 81], "600 K": [0.094, 0.94, 9.2, 76], "900 K": [0.086, 0.86, 8.4, 69]}, "b": {"300 K": [0.035, 0.34, 2.8, 6.9], "600 K": [0.024, 0.24, 2.0, 6.3], "900 K": [0.016, 0.16, 1.4, 5.8]}, "c": {"300 K": [0.041, 0.4, 3.2, null], "600 K": [0.031, 0.3, 2.7, 18], "900 K": [0.024, 0.24, 2.3, 16]}}, "fermi_level_above_the_conduction_band_bottom_eV": {"300 K": [-0.07, -0.01, 0.09, 0.31], "600 K": [-0.21, -0.09, 0.05, 0.29], "900 K": [-0.38, -0.2, 0.0, 0.26]}, "conductivity_mass_in_electron_masses": {"300 K": [0.48, 0.49, 0.54, 0.8], "600 K": [0.57, 0.57, 0.61, 0.84], "900 K": [0.67, 0.67, 0.7, 0.93]}, "seebeck_mass_in_electron_masses": {"300 K": [0.84, 0.85, 0.89, 1.6], "600 K": [0.94, 0.94, 0.99, 1.4], "900 K": [1.1, 1.1, 1.1, 1.4]}, "highest_power_factor_over_relaxation_time_1e10_W_per_m_K2_s": {"300 K": 7.6, "600 K": 23, "900 K": 39}, "doping_at_that_power_factor_per_cm3": {"300 K": 1e+21, "600 K": 8e+20, "900 K": 7e+20}, "seebeck_coefficient_at_that_power_factor_microvolt_per_K": {"300 K": -46, "600 K": -89, "900 K": -131}, "with_a_coefficient_of_at_least_100_microvolt_per_K": {"highest_power_factor_over_relaxation_time_1e10_W_per_m_K2_s": {"300 K": 6.7, "600 K": 22}, "doping_at_that_power_factor_per_cm3": {"300 K": 6e+19, "600 K": 6e+20}, "seebeck_coefficient_at_that_power_factor_microvolt_per_K": {"300 K": -140, "600 K": -101}}, "gap_of_these_bands_eV": 3.02}, "structure": {"cell": {"a": 4.247, "b": 15.82, "c": 11.094}, "sites": [["Cs", "4c", 0, 0.2571, 0.25], ["Y", "4a", 0, 0, 0], ["Cd", "4c", 0, 0.5431, 0.25], ["Se", "4c", 0, 0.9407, 0.25], ["Se", "8f", 0, 0.379, 0.5444]], "relaxed_in": "r²SCAN+rVV10", "starting_structure": "a measured one from the Crystallography Open Database"}, "ground_state": {"method": "r²SCAN+rVV10", "program": "dft", "energy_above_hull_meV_per_atom": 0, "magnetic_order": "none"}, "notes_on_the_results": {"notes": ["The bands are r²SCAN's, corrected by a fit to HSE06's own levels at 36 k-points. Near the edges the fit misses a point that is left out of it by about 4 meV, on average.", "The bands have a gap of 3.02 eV, against a gap of 2.59 eV in r²SCAN with spin–orbit coupling.", "Within 0.3 eV of their bottom, the conduction bands have minima at Γ (one valley), at the zone-boundary point k = (0, 1, 0) (one valley, 0.01 eV higher), at a point near k = (0, 0.29, 0) (2 valleys, 0.20 eV higher) and at the zone-boundary point k = (0.5, 0.5, 0) (one valley, 0.28 eV higher). Here k is in the reciprocal axes of the conventional cell. Valleys with a barrier of under 15 meV between them count as one. Where two bands cross, the interpolation can make the crossing look like a valley.", "The sums count the calculated bands' states within 1.2 eV of the band edges, with BoltzTraP2's limit on the Fermi function's argument (fd._FD_XMAX) set to 60. For the second set, our script finds the mean squared velocity at each energy in bins of 0.005 meV, on up to eight randomly shifted k-meshes.", "BoltzTraP2 interpolated the bands from 204 k-points that symmetry leaves distinct, and misses further points near the edges by about 2 meV. The crystal's lattice planes lie up to 11.1 Å apart, so each k-point near a band edge was put on a line of 12 across the zone, at right angles to those planes. As a check, the sums were repeated with lines of half as many, and with a Fourier series that is smoother from one line to the next, each time with other random shifts. That changes the given tables of Seebeck coefficients and conductivities by 5% or less, with a coefficient's size taken as at least 86 μV/K and at most 500. Any that it changes by over 5%, or doesn't give, is null, as is an axis's coefficient wherever its conductivity is. So is any mass or power factor that rests on one, or itself changes by over 10%, or whose best doping isn't settled.", "The highest power factor is sought among the dopings of 10¹⁷ to 10²¹ per cm³ that give the coefficient the carriers' own sign, and leave the Fermi level within 0.5 eV of the gap. At 300 K it is still rising at one of those limits. At 300 and 600 K its coefficient is under 100 μV/K in size, so the carriers' own conduction of heat would leave a poor thermoelectric."]}, "run_times": {"this_property": ["r²SCAN single point, 2 runs (12 atoms): 15 s (24 k-points) and 19 s (120 k-points) on 4 vCPUs (AMD EPYC).", "r²SCAN single point with band energies (12 atoms, 24 k-points, bands at 49 k-points): 9 s on 16 vCPUs (Intel Xeon).", "r²SCAN single point with band energies (12 atoms, 24 k-points, bands at 8 k-points): 12 s on 4 vCPUs (AMD EPYC).", "r²SCAN+SOC single point with band energies, 5 runs (12 atoms, 24 k-points): from 8 s (bands at 6 k-points) to 47 s (bands at 50 k-points) on 16 vCPUs, summing to 2.1 min.", "Gaussian-process model of a hybrid's correction to the bands, 3 runs: 1 s each on 4 vCPUs (AMD EPYC), summing to 3 s.", "HSE06+SOC single point with band energies, 3 runs (12 atoms, 12 k-points, light settings): from 1.9 min (bands at 9 k-points) to 3.3 min (bands at 12 k-points) on 32 vCPUs (Intel Xeon), summing to 7.5 min.", "r²SCAN+SOC single point with band energies, 2 runs (12 atoms, 24 k-points): 77 s (bands at 58 k-points) and 98 s (bands at 59 k-points) on 16 vCPUs (Intel Xeon).", "BoltzTraP2, band interpolation and Boltzmann transport, 3 runs (12 atoms, 13 bands): from 11 s (152 irreducible k-points) to 12 s (204 irreducible k-points) on 4 vCPUs (Intel Xeon), summing to 34 s.", "BoltzTraP2, band interpolation and search for valleys (12 atoms, 13 bands, 93 irreducible k-points): 2 s on 4 vCPUs (Intel Xeon).", "Together these used 5.4 vCPU-hours."]}}